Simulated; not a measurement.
{"formula": "CaAl2Se4", "space_group": "Cccm", "property": "phonon spectrum", "method": {"name": "harmonic phonons by finite displacements in r²SCAN+rVV10", "program": "The DFT code for the forces and phonopy 4.13 for the dynamical matrices, with our own scripts for the force constants, their interpolation and the sums", "known_error": "In our tests of r²SCAN on insulators without moments, the highest optical frequency at Γ, without any longitudinal shift, was typically 1.3% from the measured one (91 crystals) and the entropy at 298 K 1.2% (62), with nine in ten within about 6 and 4%, but one soft polar mode was 30% too low. Those tests had phonopy's usual interpolation, and not this one, which hasn't been tested against measurement. It's least sure for the softest sound waves, which it can make too stiff or too soft, and so for the displacements, above all in layers, chains or molecules."}, "notes": ["The force constants are from frozen waves at 6 distinct wavevectors, on a superlattice that is at least 12 Å across.", "The LO–TO splitting is from Born charges and ε∞ found by perturbation theory with r²SCAN.", "The sums over the modes are given whether or not the crystal survives to each temperature, and leave out anharmonicity and thermal expansion.", "An instability between the calculated wavevectors could be missed, as could a weak one to a uniform strain.", "The Debye temperature is that of a Debye spectrum with the same mean frequency, and can lie far from the usual one, which rests on the sound waves.", "Wavevectors q are in the reciprocal axes of the conventional cell. After ≡ comes the shortest equivalent one.", "The remaining notes are on the crystal's structure and ground state.", "The gap in r²SCAN+rVV10 is typically 20 to 30% too narrow, by our tests."], "caution": "The crystal's structure or ground state is in some doubt; see the notes after the results.", "values": {"has_imaginary_modes": false, "highest_frequency_cm-1": 452, "optical_frequencies_at_gamma_cm-1": [47, 67, 69, 72, 82, 91, 98, 98, 106, 115, 118, 120, 122, 123, 123, 126, 136, 138, 138, 157, 173, 178, 179, 180, 189, 218, 221, 298, 299, 302, 304, 324, 325, 364, 374, 375, 396, 428, 439], "frequencies_at_zone_boundary_cm-1": {"q = (0, 0, 1/2)": [26, 26, 39, 39, 62, 62, 77, 77, 89, 89, 106, 106, 116, 116, 121, 121, 125, 125, 128, 128, 138, 138, 179, 179, 184, 184, 185, 185, 219, 219, 298, 298, 303, 303, 324, 324, 374, 374, 397, 397, 433, 433], "q = (1, 0, 0) ≡ (0, 1, 0)": [52, 62, 63, 67, 83, 85, 85, 87, 92, 93, 94, 102, 111, 112, 113, 114, 118, 124, 135, 138, 142, 150, 152, 164, 176, 178, 192, 197, 218, 219, 299, 299, 303, 304, 334, 335, 368, 399, 402, 403, 439, 452], "q = (1/2, 1/2, 0)": [53, 58, 61, 80, 82, 85, 86, 86, 90, 92, 99, 104, 111, 112, 117, 117, 123, 128, 131, 132, 137, 144, 145, 153, 157, 157, 208, 209, 211, 213, 298, 307, 308, 308, 354, 368, 380, 382, 398, 404, 416, 429], "q = (1/2, 1/2, 1/2)": [54, 62, 68, 76, 77, 84, 87, 91, 95, 96, 100, 101, 112, 113, 117, 118, 119, 120, 125, 138, 141, 142, 145, 151, 154, 162, 208, 210, 210, 211, 298, 307, 308, 308, 353, 368, 379, 381, 402, 408, 413, 423], "q = (1, 0, 1/2) ≡ (0, 1, 1/2)": [63, 63, 71, 71, 72, 72, 87, 87, 93, 93, 105, 105, 106, 106, 118, 118, 125, 125, 126, 126, 150, 150, 153, 153, 177, 177, 195, 195, 218, 218, 299, 299, 304, 304, 334, 334, 389, 389, 401, 401, 444, 444]}, "dispersion_cm-1": {"(ζ, 0, 0)": {"ζ = 0": [0, 0, 0, 48, 67, 69, 72, 82, 91, 98, 106, 107, 115, 118, 120, 122, 123, 123, 126, 138, 138, 141, 157, 173, 178, 179, 180, 189, 218, 221, 298, 299, 302, 304, 324, 350, 364, 374, 396, 418, 428, 439], "ζ = 1/2*": [57, 62, 67, 67, 73, 87, 89, 89, 91, 93, 99, 100, 113, 115, 117, 118, 119, 127, 130, 137, 141, 144, 146, 148, 156, 156, 206, 209, 211, 215, 303, 303, 307, 308, 360, 360, 380, 381, 398, 401, 418, 432], "ζ = 1": [52, 62, 63, 67, 83, 85, 85, 87, 92, 93, 94, 102, 111, 112, 113, 114, 118, 124, 135, 138, 142, 150, 152, 164, 176, 178, 192, 197, 218, 219, 299, 299, 303, 304, 334, 335, 368, 399, 402, 403, 439, 452]}, "(0, ζ, 0)": {"ζ = 0": [0, 0, 0, 47, 67, 69, 72, 82, 91, 98, 98, 106, 115, 120, 122, 123, 123, 123, 126, 136, 138, 157, 169, 173, 178, 179, 180, 194, 218, 221, 298, 299, 302, 304, 325, 333, 364, 375, 396, 400, 428, 439], "ζ = 1/2*": [28, 41, 60, 65, 70, 75, 77, 85, 86, 97, 100, 112, 112, 112, 112, 115, 126, 126, 127, 130, 144, 154, 159, 168, 177, 178, 186, 195, 219, 220, 298, 299, 303, 304, 331, 334, 366, 390, 399, 400, 433, 445], "ζ = 1": [52, 62, 63, 67, 83, 85, 85, 87, 92, 93, 94, 102, 111, 112, 113, 114, 118, 124, 135, 138, 142, 150, 152, 164, 176, 178, 192, 197, 218, 219, 299, 299, 303, 304, 334, 335, 368, 399, 402, 403, 439, 452]}, "(0, 0, ζ)": {"ζ = 0": [0, 0, 0, 47, 67, 69, 72, 82, 91, 98, 98, 106, 115, 118, 122, 122, 123, 123, 126, 136, 138, 138, 173, 178, 179, 180, 189, 192, 218, 221, 298, 299, 302, 304, 324, 325, 374, 375, 396, 398, 428, 439], "ζ = 1/4*": [13, 20, 32, 39, 56, 73, 75, 83, 86, 93, 102, 107, 113, 120, 122, 122, 122, 124, 126, 133, 138, 138, 175, 180, 180, 181, 188, 190, 219, 220, 298, 299, 302, 304, 324, 325, 374, 375, 397, 398, 429, 437], "ζ = 1/2": [26, 26, 39, 39, 62, 62, 77, 77, 89, 89, 106, 106, 116, 116, 121, 121, 125, 125, 128, 128, 138, 138, 179, 179, 184, 184, 185, 185, 219, 219, 298, 298, 303, 303, 324, 324, 374, 374, 397, 397, 433, 433]}}, "density_of_states": {"bin_width_cm-1": 25, "percent_of_modes": [0, 2, 9, 15, 15, 12, 7, 4, 7, 0, 0, 2, 7, 3, 3, 6, 3, 4, 0]}, "mean_frequency_cm-1": 190, "mean_frequency_by_element_cm-1": {"Ca": 128, "Al": 315, "Se": 144}, "debye_temperature_of_the_mean_frequency_K": 365, "widest_gap_cm-1": 77, "branch_groups": [{"branches": 30, "range_cm-1": [0, 221], "kinetic_energy_percent": {"Se": 73, "Ca": 20}}, {"branches": 4, "range_cm-1": [298, 308], "kinetic_energy_percent": {"Al": 80, "Se": 20}}, {"branches": 8, "range_cm-1": [324, 452], "kinetic_energy_percent": {"Al": 83, "Se": 16}}], "zero_point_energy_meV_per_atom": 35.4, "vibrational_free_energy_meV_per_atom": {"50 K": 35, "100 K": 31, "200 K": 12, "298 K": -18, "600 K": -150, "1000 K": -383}, "vibrational_entropy_J_per_K_mol_atoms": {"50 K": 3.9, "100 K": 11.8, "200 K": 24.3, "298 K": 33.0, "600 K": 49.6, "1000 K": 62.1}, "isochoric_heat_capacity_J_per_K_mol_atoms": {"50 K": 7.7, "100 K": 14.8, "200 K": 20.8, "298 K": 22.8, "600 K": 24.4, "1000 K": 24.7}, "isochoric_specific_heat_at_298_K_J_per_g_K": 0.389, "mean_on_site_force_constant_N_per_m": {"Ca": 43, "Al": 177, "Se": 127}, "rms_displacement_along_one_axis_at_298_K_Å": {"Ca": 0.128, "Al": 0.1, "Se": 0.102}, "rms_displacement_along_one_axis_at_0_K_Å": {"Ca": 0.061, "Al": 0.052, "Se": 0.044}, "rms_displacement_by_axis_at_298_K_Å": {"Ca": {"a": 0.143, "b": 0.123, "c": 0.116}, "Al": {"a": 0.082, "b": 0.108, "c": 0.108}, "Se": {"a": 0.094, "b": 0.108, "c": 0.105}}}, "structure": {"cell": {"a": 6.209, "b": 10.594, "c": 10.605}, "sites": [["Ca", "4a", 0, 0, 0.25], ["Al", "8l", 0.0013, 0.2613, 0], ["Se", "8k", 0.25, 0.25, 0.1724], ["Se", "8l", 0.2327, 0.9215, 0]], "relaxed_in": "r²SCAN+rVV10", "starting_structure": "a calculated one from the Materials Project"}, "ground_state": {"method": "r²SCAN+rVV10", "program": "dft", "energy_above_hull_meV_per_atom": 6, "magnetic_order": "none"}, "notes_on_the_results": {"notes": ["For the interpolation, each force constant, apart from the dipoles' part, which is summed by Ewald's method, is shared among its pair's periodic images, with weights that fall as the seventh power of their distance, and the shares are then adjusted to meet Born and Huang's conditions of rotational invariance and zero stress. That leaves the modes at the superlattice's own wavevectors as they were calculated.", "The optical frequencies at Γ are without the shift of the longitudinal modes, which takes none above the highest.", "The zone's boundary is listed only where a wave doubles the cell. The softest mode there has 80% of its kinetic energy on Se and 13% on Al, and moves the atoms mostly along b.", "The dispersion's lines are in the reciprocal axes of the conventional cell, and run from Γ up to the wave that doubles the primitive cell. A point with * is interpolated, which is least sure for the lowest branches, and can make a real mode imaginary, or an imaginary one real. At ζ = 0 the longitudinal modes have their shift for that direction.", "The remaining notes are on the crystal's structure and ground state.", "The crystal lies 6 meV per atom above another structure of this formula, one from OQMD in space group Fddd."]}, "run_times": {"this_property": ["r²SCAN+rVV10 single point, 15 runs (14 atoms, 32 k-points): 12 to 22 s each on 4 vCPUs (AMD EPYC), summing to 4.8 min.", "r²SCAN+rVV10 single point, 44 runs (28 atoms, 16 k-points): 10 to 21 s each on 16 vCPUs (AMD EPYC), summing to 12 min.", "r²SCAN DFPT permittivity and Born charges with their ground state (14 atoms, 32 k-points, further k-points of its own for the field's response): 71 s on 4 vCPUs (Intel Xeon Platinum 8259CL).", "phonopy, phonon spectrum and thermal properties from given force constants (14 atoms): 5 s on 4 vCPUs (Intel Xeon).", "phonopy, phonon spectrum and thermal properties from given force constants (14 atoms): 16 s on 1 vCPU (Intel Xeon).", "phonopy, phonon density of states from given force constants (14 atoms): 4 s on 1 vCPU (Intel Xeon).", "phonopy, phonon dispersion from given force constants (14 atoms): 1 s on 1 vCPU (Intel Xeon).", "Together these used 3.5 vCPU-hours."]}}